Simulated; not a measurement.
{"formula": "Li4VO4F", "space_group": "Cc", "property": "spin–orbit splittings at the band edges", "method": {"name": "r²SCAN with spin–orbit coupling", "program": "dft", "known_error": "In our tests on 11 semiconductors with no atom heavier than tellurium, r²SCAN's split-off energies were typically 5% under the measured ones (in Carrier and Wei, arXiv:cond-mat/0403409), while its gaps are usually too narrow, and its spin splittings have had only one test against measurement (Sakano et al., arXiv:1205.3005)."}, "notes": ["The bands, and so the gap, were made self-consistent with spin–orbit coupling, with no atom moved.", "Coordinates of k are in the reciprocal axes of the conventional cell.", "The remaining notes are on the crystal's structure and ground state.", "In a chromate or an alkali metal's vanadate, the gap in r²SCAN can be too wide, as four were by 15 to 23% in our tests."], "caution": "The crystal's structure or ground state is in some doubt; see the notes after the results.", "values": {"r²SCAN_gap_without_the_coupling_eV": 4.45, "r²SCAN_gap_with_the_coupling_eV": 4.45, "valence_top_at": "Γ", "conduction_bottom_at": "zone-boundary point k = (0.5, 0.5, 0)", "valence_spin_splitting_meV": 0, "valence_spin_splitting_coefficient_α_eV_Å": "under 0.05", "conduction_spin_splitting_meV": 0, "conduction_spin_splitting_coefficient_α_eV_Å": "under 0.05"}, "structure": {"cell": {"a": 5.934, "b": 8.447, "c": 8.78, "beta": 90.27}, "sites": [["Li", "4a", 0, 0.1044, 0], ["Li", "4a", -0.0052, 0.3082, 0.5071], ["Li", "4a", 0.2234, 0.1789, 0.7116], ["Li", "4a", 0.3968, 0.1206, 0.3873], ["V", "4a", 0.2065, 0.4139, 0.1941], ["O", "4a", 0.0049, 0.3139, 0.0934], ["O", "4a", 0.114, 0.3949, 0.7127], ["O", "4a", 0.2458, 0.3267, 0.3682], ["O", "4a", 0.4571, 0.4049, 0.0979], ["F", "4a", 0.2726, 0.0834, 0.8988]], "relaxed_in": "r²SCAN", "starting_structure": "a calculated one from the Materials Project"}, "ground_state": {"method": "r²SCAN", "program": "dft", "energy_above_hull_meV_per_atom": 41, "magnetic_order": "none"}, "notes_on_the_results": {"notes": ["Without the coupling, neither edge is a threefold level that lies clear of the other bands, so no split-off energy is given.", "Spins at the valence edge: the band's two branches lie within 1 meV of each other. Near Γ they have no splitting that is linear in k, or one with a coefficient under 0.05 eV Å.", "Spins at the conduction edge: the band's two branches lie within 1 meV of each other. Near the zone-boundary point k = (0.5, 0.5, 0) they have no splitting that is linear in k, or one with a coefficient under 0.05 eV Å. The fit gives about 0.005, which is too small to be resolved here.", "The remaining notes are on the crystal's structure and ground state.", "Learned potentials relaxed some other structures of this formula and put them higher, and DFT didn't calculate them, so one may still be lower."]}, "run_times": {"this_property": ["r²SCAN+SOC single point with band energies (20 atoms, 48 k-points, with a search for the band edges over many further k-points): 34 s on 16 vCPUs (Intel Xeon)."]}}